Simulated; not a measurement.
{"formula": "Cd4Al6MoO16", "space_group": "I-43m", "property": "phonon spectrum", "method": {"name": "harmonic phonons by finite displacements in r²SCAN", "program": "Our DFT code for the forces and phonopy 4.13 for the interpolation, with our own scripts for the force constants and sums", "known_error": "In our tests of r²SCAN, 11 of 136 crystals with a measured structure had an imaginary mode, and in 7 crystals whose lowest mode was at 20i to 73i cm⁻¹, VASP's lay within 9 cm⁻¹ of it."}, "notes": ["The force constants are from frozen waves at 3 distinct wavevectors, on a superlattice that is at least 15 Å across.", "The LO–TO splitting is from Born charges and ε∞ found by perturbation theory in our DFT code with r²SCAN.", "The zone's boundary is listed only where a wave doubles the cell.", "The dispersion's lines are in the reciprocal axes of the conventional cell, and run from Γ up to the wave that doubles the primitive cell. A point with * is interpolated, which is least sure for the lowest branches, and can make a real mode imaginary. At ζ = 0 the longitudinal modes have their shift for that direction.", "A negative frequency is an imaginary one.", "The remaining notes are on the crystal's structure and ground state.", "In a wide-gap oxide of Ti, V, Nb, Ta, Mo or W, the gap in r²SCAN is typically 0 to 15% below the measured edge of absorption, by our tests."], "caution": "Some of these results are doubtful; see the notes after them.", "structure": {"cell": {"a": 9.209}, "sites": [["Cd", "8c", 0.2504, 0.2504, 0.2504], ["Al", "12d", 0.25, 0.5, 0], ["Mo", "2a", 0, 0, 0], ["O", "8c", 0.1105, 0.1105, 0.1105], ["O", "24g", 0.1444, 0.1444, 0.5658]], "relaxed_in": "r²SCAN", "starting_structure": "a calculated one from the Materials Cloud three-dimensional crystals database, as copied in the data set Massive Atomic Diversity"}, "values": {"has_imaginary_modes": true, "most_imaginary_frequency_cm-1": -34, "most_imaginary_at": "N", "highest_frequency_cm-1": 965, "optical_frequencies_at_gamma_cm-1": [-21, -21, -21, 50, 50, 50, 98, 98, 98, 101, 132, 132, 132, 132, 132, 141, 141, 141, 162, 162, 162, 171, 224, 244, 244, 263, 263, 263, 290, 290, 309, 309, 309, 315, 315, 315, 319, 319, 319, 371, 371, 371, 384, 384, 384, 437, 437, 437, 495, 495, 534, 540, 540, 540, 553, 553, 635, 635, 635, 674, 674, 674, 816, 835, 835, 835, 848, 848, 848, 871, 871, 877, 877, 877, 888, 888, 888, 964], "frequencies_at_zone_boundary_cm-1": {"N": [-34, -17, -6, 32, 34, 41, 55, 80, 83, 94, 95, 109, 116, 119, 127, 130, 138, 141, 145, 150, 155, 156, 176, 191, 202, 215, 240, 248, 254, 264, 266, 279, 281, 284, 303, 305, 305, 315, 317, 324, 326, 334, 342, 351, 380, 385, 387, 411, 413, 431, 445, 483, 502, 534, 537, 542, 562, 578, 595, 617, 631, 634, 643, 681, 697, 825, 828, 834, 847, 849, 850, 856, 861, 866, 872, 873, 887, 903, 918, 931, 964], "H": [-24, -24, -24, 28, 28, 28, 81, 81, 81, 107, 107, 107, 121, 121, 123, 147, 147, 147, 153, 153, 153, 179, 179, 221, 221, 221, 241, 241, 241, 256, 256, 256, 287, 287, 301, 301, 301, 305, 327, 327, 327, 348, 348, 348, 348, 348, 395, 395, 395, 447, 447, 447, 535, 535, 540, 583, 583, 583, 607, 607, 607, 629, 661, 661, 661, 832, 832, 832, 844, 849, 849, 849, 863, 863, 863, 882, 882, 926, 926, 926, 965]}, "dispersion_cm-1": {"(ζ, 0, 0)": {"ζ = 0": [-22, -22, -22, 0, 0, 0, 50, 50, 51, 98, 98, 98, 101, 132, 132, 132, 132, 137, 141, 141, 157, 162, 162, 162, 171, 224, 244, 244, 263, 263, 264, 290, 290, 309, 309, 310, 315, 315, 317, 319, 319, 319, 371, 371, 371, 384, 384, 396, 437, 437, 457, 495, 495, 534, 540, 540, 540, 553, 553, 635, 635, 662, 674, 674, 677, 816, 835, 835, 848, 848, 848, 857, 871, 871, 877, 877, 888, 888, 888, 947, 964], "ζ = 1/2*": [-29, -29, 14, 31, 31, 43, 68, 68, 97, 97, 97, 102, 111, 120, 126, 134, 137, 142, 142, 145, 145, 153, 183, 183, 221, 223, 233, 235, 253, 253, 271, 284, 291, 291, 292, 310, 312, 312, 321, 323, 327, 327, 343, 343, 380, 388, 398, 398, 407, 442, 442, 460, 526, 534, 535, 559, 559, 565, 587, 622, 622, 649, 669, 669, 670, 822, 834, 834, 848, 848, 848, 856, 857, 868, 868, 879, 889, 909, 909, 937, 964], "ζ = 1": [-24, -24, -24, 28, 28, 28, 81, 81, 81, 107, 107, 107, 121, 121, 123, 147, 147, 147, 153, 153, 153, 179, 179, 221, 221, 221, 241, 241, 241, 256, 256, 256, 287, 287, 301, 301, 301, 305, 327, 327, 327, 348, 348, 348, 348, 348, 395, 395, 395, 447, 447, 447, 535, 535, 540, 583, 583, 583, 607, 607, 607, 629, 661, 661, 661, 832, 832, 832, 844, 849, 849, 849, 863, 863, 863, 882, 882, 926, 926, 926, 965]}, "(ζ, ζ, 0)": {"ζ = 0": [-22, -22, -22, 0, 0, 0, 50, 50, 51, 98, 98, 98, 101, 132, 132, 132, 132, 137, 141, 141, 157, 162, 162, 162, 171, 224, 244, 244, 263, 263, 264, 290, 290, 309, 309, 310, 315, 315, 317, 319, 319, 319, 371, 371, 371, 384, 384, 396, 437, 437, 457, 495, 495, 534, 540, 540, 540, 553, 553, 635, 635, 662, 674, 674, 677, 816, 835, 835, 848, 848, 848, 857, 871, 871, 877, 877, 888, 888, 888, 947, 964], "ζ = 1/4*": [-29, -21, -18, 28, 33, 37, 51, 57, 89, 96, 96, 101, 105, 122, 128, 133, 140, 140, 142, 142, 143, 157, 161, 171, 211, 230, 233, 235, 258, 263, 264, 286, 286, 302, 304, 308, 311, 314, 316, 322, 323, 328, 353, 354, 374, 386, 394, 402, 424, 438, 448, 488, 499, 534, 537, 541, 550, 565, 574, 628, 632, 644, 662, 678, 690, 819, 833, 834, 848, 848, 849, 857, 865, 869, 872, 874, 887, 897, 902, 942, 964], "ζ = 1/2": [-34, -17, -6, 32, 34, 41, 55, 80, 83, 94, 95, 109, 116, 119, 127, 130, 138, 141, 145, 150, 155, 156, 176, 191, 202, 215, 240, 248, 254, 264, 266, 279, 281, 284, 303, 305, 305, 315, 317, 324, 326, 334, 342, 351, 380, 385, 387, 411, 413, 431, 445, 483, 502, 534, 537, 542, 562, 578, 595, 617, 631, 634, 643, 681, 697, 825, 828, 834, 847, 849, 850, 856, 861, 866, 872, 873, 887, 903, 918, 931, 964]}, "(ζ, ζ, ζ)": {"ζ = 0": [-22, -22, -22, 0, 0, 0, 50, 50, 51, 98, 98, 98, 101, 132, 132, 132, 132, 137, 141, 141, 157, 162, 162, 162, 171, 224, 244, 244, 263, 263, 264, 290, 290, 309, 309, 310, 315, 315, 317, 319, 319, 319, 371, 371, 371, 384, 384, 396, 437, 437, 457, 495, 495, 534, 540, 540, 540, 553, 553, 635, 635, 662, 674, 674, 677, 816, 835, 835, 848, 848, 848, 857, 871, 871, 877, 877, 888, 888, 888, 947, 964], "ζ = 1/4*": [-25, -25, -22, 33, 33, 36, 54, 54, 94, 94, 99, 105, 107, 125, 125, 138, 138, 139, 142, 142, 147, 160, 164, 164, 226, 227, 227, 233, 260, 260, 263, 284, 284, 305, 305, 305, 312, 313, 313, 321, 321, 329, 354, 354, 375, 383, 399, 399, 424, 424, 460, 490, 490, 535, 539, 539, 553, 575, 575, 629, 629, 641, 662, 662, 706, 820, 832, 832, 847, 849, 849, 860, 866, 866, 871, 871, 884, 903, 903, 939, 964], "ζ = 1/2*": [-22, -22, -22, 35, 35, 35, 63, 63, 89, 89, 89, 113, 126, 126, 126, 143, 143, 143, 146, 146, 146, 161, 161, 191, 191, 191, 253, 253, 253, 263, 279, 279, 285, 299, 299, 299, 311, 311, 313, 313, 313, 354, 354, 354, 360, 398, 398, 398, 408, 408, 480, 480, 480, 538, 538, 538, 578, 578, 578, 634, 634, 634, 642, 642, 730, 828, 828, 828, 846, 851, 851, 863, 863, 863, 872, 872, 872, 918, 918, 918, 965], "ζ = 1": [-24, -24, -24, 28, 28, 28, 81, 81, 81, 107, 107, 107, 121, 121, 123, 147, 147, 147, 153, 153, 153, 179, 179, 221, 221, 221, 241, 241, 241, 256, 256, 256, 287, 287, 301, 301, 301, 305, 327, 327, 327, 348, 348, 348, 348, 348, 395, 395, 395, 447, 447, 447, 535, 535, 540, 583, 583, 583, 607, 607, 607, 629, 661, 661, 661, 832, 832, 832, 844, 849, 849, 849, 863, 863, 863, 882, 882, 926, 926, 926, 965]}}, "density_of_states": {"bin_width_cm-1": 50, "percent_of_modes": [4, 6, 12, 5, 5, 8, 11, 5, 4, 2, 4, 4, 4, 3, 0, 0, 7, 8, 3, 1], "percent_imaginary": 3.5}, "mean_frequency_cm-1": null, "zero_point_energy_meV_per_atom": null, "vibrational_entropy_J_per_K_mol_atoms": null, "isochoric_heat_capacity_J_per_K_mol_atoms": null}, "ground_state": {"method": "r²SCAN", "program": "our DFT code", "energy_above_hull_meV_per_atom": 39, "magnetic_order": "none"}, "notes_on_the_results": {"notes": ["There are imaginary modes at 3 of the 3 wavevectors that were calculated. The lowest calculated mode is 34i cm⁻¹ at N. It has 89% of its kinetic energy on O and 10% on Cd. O moves furthest. So the crystal would distort at 0 K, unless zero-point motion prevents it. Heat can make such a structure stable, which harmonic phonons can't show.", "The optical frequencies at Γ are without the shift of the longitudinal modes, which takes none above the highest.", "The sums over the modes don't count as values, since they need every mode to be real. With every imaginary mode, which is 3.5% of all, taken as a real one of the same size, the sums over the zone give a mean frequency of 410 cm⁻¹, a zero-point energy of 76.3 meV per atom, and at 298 K an entropy of 21.5 and a heat capacity of 17.7 J/(K·mol of atoms). The lowest gap in the spectrum runs from 43 to 50 cm⁻¹."]}, "run_times": {"this_property": ["Our DFT code, r²SCAN single point (27 atoms, 32 k-points): 20 s on 4 vCPUs (AMD EPYC).", "Our DFT code, r²SCAN single point, 39 runs: from 10 s (27 atoms, 32 k-points) to 30 s (54 atoms, 16 k-points) on 16 vCPUs (AMD EPYC), summing to 12 min.", "Our DFT code, r²SCAN DFPT permittivity and Born charges with their ground state (27 atoms, 3×3×3 k-mesh, further k-points of its own for the field's response): 15 s on 16 vCPUs (AMD EPYC).", "phonopy, phonon spectrum and thermal properties from given force constants (27 atoms): 4 s on 4 vCPUs (AMD EPYC).", "phonopy, phonon density of states from given force constants (27 atoms): 3 s on 4 vCPUs (AMD EPYC).", "phonopy, phonon dispersion from given force constants (27 atoms): 2 s on 4 vCPUs (AMD EPYC).", "Together these used 3.3 vCPU-hours."]}}